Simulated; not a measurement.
{"formula": "TiAuIn", "space_group": "F-43m", "property": "Bader charges", "method": {"name": "r²SCAN, with Bader's analysis of the density", "program": "our DFT code", "known_error": "In our tests on over 100 crystals, our DFT code's and VASP's mean charges of an element differed by 0.01 e in the median, and by about 0.3 e at most, in perchlorates, where our DFT code's match a calculation with all the electrons."}, "notes": ["A Bader charge is not an oxidation state: in a salt it's usually smaller, and in an alloy it also counts how the atoms share the space.", "Our own script averages the atoms' charges, and gives any maximum of the density on a bond between two like atoms of a non-metal or metalloid to those atoms.", "The values leave out spin–orbit coupling.", "The remaining notes are on the crystal's structure and ground state.", "In an intermetallic compound, boride, carbide or silicide of a transition metal, the gap in r²SCAN can be too wide as well as too narrow."], "caution": "The crystal's structure or ground state is in some doubt; see the notes after the results.", "values": {"mean_charges_e": {"Ti": 1.49, "Au": -1.79, "In": 0.3}, "mean_basin_volumes_Å3": {"Ti": 12.1, "Au": 28.4, "In": 21.6}}, "structure": {"cell": {"a": 6.29}, "sites": [["Ti", "4a", 0, 0, 0], ["Au", "4c", 0.25, 0.25, 0.25], ["In", "4b", 0.5, 0.5, 0.5]], "relaxed_in": "r²SCAN", "starting_structure": "a calculated one from the Alexandria database"}, "ground_state": {"method": "r²SCAN", "program": "our DFT code", "energy_above_hull_meV_per_atom": 4, "magnetic_order": "none"}, "notes_on_the_results": {"notes": ["The remaining notes are on the crystal's structure and ground state.", "Learned potentials relaxed some other structures of this formula and put them higher, and DFT didn't calculate them, so one may still be lower."]}, "run_times": {"this_property": ["Our DFT code, r²SCAN single point with Bader charges (3 atoms, 9×9×9 k-mesh): 7 s on 4 vCPUs (AMD EPYC)."]}}